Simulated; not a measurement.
{"formula": "BiO2", "space_group": "Pmc2_1", "property": "piezoelectric response", "method": {"name": "r²SCAN, from the Berry phases and stresses of strained cells, the Born charges and the vibrations at Γ, at 0 K", "program": "dft", "known_error": "In our tests of r²SCAN on three crystals like wurtzite, d₃₃ was 2 to 20% from the measured one, and a soft crystal's coefficients, or those whose electrons' and atoms' parts largely cancel, can be much further off."}, "notes": ["The coefficients are the independent ones of one domain, in Voigt's notation, with x along a and y in the plane of a and b. e is for a held strain, and d for a free crystal.", "The values leave out spin–orbit coupling."], "caution": "The crystal's structure or ground state is in some doubt; see the notes after the results.", "structure": {"cell": {"a": 3.413, "b": 11.507, "c": 10.723}, "sites": [["Bi", "2a", 0, 0.1807, 0], ["Bi", "2a", 0, 0.3056, 0.4818], ["Bi", "2b", 0.5, 0.0928, 0.6482], ["Bi", "2b", 0.5, 0.399, 0.1583], ["O", "2a", 0, -0.0089, 0.5463], ["O", "2a", 0, 0.2234, 0.6569], ["O", "2a", 0, 0.3621, 1.0216], ["O", "2a", 0, 0.352, 0.2985], ["O", "2b", 0.5, 0.1675, 0.8791], ["O", "2b", 0.5, 0.2077, 0.1286], ["O", "2b", 0.5, 0.1847, 0.4634], ["O", "2b", 0.5, 0.4125, 0.5272]], "relaxed_in": "r²SCAN", "starting_structure": "a calculated one from the Materials Project"}, "values": {"largest_longitudinal_e_C_per_m2": 0.31, "largest_longitudinal_d_pC_per_N": 10.4, "largest_shear_d_pC_per_N": 22.1, "size_of_hydrostatic_d_pC_per_N": null, "largest_longitudinal_g_mV_m_per_N": 85.6, "largest_thickness_coupling_k2_percent": null, "largest_shear_thickness_coupling_k2_percent": 3.3, "largest_clamped_film_e31f_C_per_m2": 0.3, "largest_harvesting_figure_GPa": 0.8, "e_C_per_m2": {"e15": -0.12, "e24": 0.17, "e31": -0.29, "e32": 0.17, "e33": -0.29}, "d_pC_per_N": {"d15": -4.8, "d24": 22.1, "d31": -1.4, "d32": 8.9, "d33": -9.8}, "elastic_constants_GPa": {"C11": 179, "C12": 23.8, "C13": 26.5, "C22": 42.3, "C23": 18.2, "C33": 43.2, "C44": 7.8, "C55": 25.1, "C66": 19.6}}, "ground_state": {"method": "r²SCAN", "program": "dft", "energy_above_hull_meV_per_atom": 136, "magnetic_order": "none"}, "notes_on_the_results": {"notes": ["The longitudinal e is largest in size along (x, y, z) = (0.50, 0.00, 0.87), at −0.31 C/m². Of that, +0.11 comes from the electrons with the atoms held, and −0.42 from the atoms' shifts, to which the vibration at 374 cm⁻¹ (94% O, by kinetic energy) gives −0.26.", "The coupling k² of a plate's longitudinal thickness vibration is too unsure to count as a result, since a strain or a vibration is so soft that a small error in its stiffness would change it by more than a quarter. A shear thickness vibration's k² is up to 3.3%, with the normal along (x, y, z) = (0.00, 0.51, 0.86).", "In a film that its substrate holds in the plane, the transverse coefficient e₃₁,f, which is the charge on its faces for a stretch in the plane, is up to 0.30 C/m² in size, with the film's normal along (x, y, z) = (0.00, 0.89, 0.45). The harvesting figure e₃₁,f²/ε is up to 0.8 GPa, with the normal along (x, y, z) = (0.00, 0.89, 0.45), where the film's relative permittivity is 13.3.", "In size, the largest longitudinal d is 10.4 pC/N, along (x, y, z) = (0.00, 0.86, 0.50). The largest voltage coefficient g of a plate with electrodes on its faces, which is d over the free crystal's permittivity, both along its normal, is 85.6 mV m/N, along (x, y, z) = (0.00, 0.86, 0.50). The largest shear coefficient of any cut is 22.1 pC/N in size, with the field along b, and the shear in a plane that contains the field. The hydrostatic coefficient is too unsure to count as a result, since a small error in the forces would change it by more than a quarter. For a field along the polar axis, in whichever sense gives the larger result, the least of the three principal strain coefficients is −8.9 pC/N.", "Those oversensitive figures came out as follows: the longitudinal k² 1.7% and the hydrostatic coefficient 2.2 pC/N.", "The remaining notes are on the crystal's structure and ground state.", "The crystal's relaxation moved far from the starting structure.", "The crystal lies 136 meV per atom above another structure of this formula, a measured one (COD 9009765) in space group C2/c.", "At its size, the gap in r²SCAN is typically 20 to 40% too narrow, by our tests, and can be under half the real one."]}, "run_times": {"this_property": ["r²SCAN DFPT Γ-point phonons, permittivity and Born charges with their ground state (24 atoms, 81 k-points, 336-point k-mesh for the field's response in a reduced basis): 40 min on 16 vCPUs (AMD EPYC).", "r²SCAN single point with Berry-phase polarisation (24 atoms, 90 k-points): 6.1 min on 4 vCPUs (AMD EPYC).", "r²SCAN single point with Berry-phase polarisation, 6 runs (24 atoms, 90 k-points): 57 s to 3.0 min each on 16 vCPUs (AMD EPYC), summing to 11 min.", "Together these used 14 vCPU-hours."]}}